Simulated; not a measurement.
{"formula": "Cu3AsS4", "space_group": "Pmn2_1", "property": "point defect", "of": {"defect": "Cu on As's site"}, "method": {"name": "HSE06 supercell at one k-point, with the atoms held where r²SCAN left them after a search in PBEsol, and corrected for its size", "program": "VASP 6.6.1, with our DFT code for the band gap and the permittivities, and pydefect 0.10.1 for the correction", "known_error": "This sort of defect wasn't checked systematically, but donors' levels deeper than 0.1 eV were 0.3 eV from measured ones on average, and anion vacancies' 0.5 eV."}, "notes": ["VASP then ran HSE06 on one of the defect's structures and on the perfect cell, with the atoms held. Those are the states that were stable in r²SCAN or might become so, and the hybrid hasn't tested any other charge. The valence-band top is the perfect cell's highest level, moved by r²SCAN's step from its k-point to the true top, and the gap of 0.9 eV is HSE06's by our DFT code.", "Where Cu has a partly filled d or f shell, its levels are less sure, since its structures and spins are r²SCAN's, and a hybrid too can misplace such a shell.", "Only the nearest neighbours are listed, so longer bonds may be left out.", "The remaining notes are on the crystal's structure and ground state.", "r²SCAN puts Cu's and Ag's filled d levels too high, so such a compound's gap is typically 0.6 to 1.1 eV too narrow, and can close."], "caution": "Some of these results are doubtful; see the notes after them.", "values": {"host_band_gap_eV": 0.94, "stable_charges": null, "transition_levels": [{"charges": "0/-1", "above_valence_band_eV": null, "below_conduction_band_eV": null}, {"charges": "-1/-2", "above_valence_band_eV": null, "below_conduction_band_eV": null}]}, "structure": {"cell": {"a": 7.373, "b": 6.407, "c": 6.127}, "sites": [["Cu", "2a", 0, 0.1595, 0], ["Cu", "4b", 0.2494, 0.3285, 0.5047], ["As", "2a", 0, 0.83, 0.498], ["S", "2a", 0, 0.1575, 0.3719], ["S", "2a", 0, 0.8268, 0.8646], ["S", "4b", 0.2489, 0.6626, 0.3747]], "relaxed_in": "r²SCAN", "starting_structure": "a measured one from the Crystallography Open Database"}, "ground_state": {"method": "r²SCAN", "program": "our DFT code", "energy_above_hull_meV_per_atom": 24, "magnetic_order": "none"}, "notes_on_the_results": {"notes": ["Charges from −2 to −4 were calculated, in a supercell of 64 atoms whose images lie 11.5 Å apart. There, at one mean-value k-point, away from Γ, VASP relaxed six defect structures with PBEsol, and then, with r²SCAN, the best at each charge that the defect held. A relaxation stops, often at its first step in the second functional, once it is predicted to gain under 4 meV more in the first or 8 meV in the second, and that gain is counted. One that runs out of steps may have up to 50 meV left. The size correction (after Kumagai and Oba) uses a static permittivity of 13.2 to 14.4 by axis, from our DFT code's perturbation theory with r²SCAN. That functional gives this crystal a direct gap of only 0.16 eV, so the permittivity is a rough one, from a coarse k-mesh that avoids the points of high symmetry.", "As the Fermi level rises through the gap, the defect's charge seems to go from 0 to −1, then −2. (0/−1) isn't settled: at a charge of 0, a further hole may well be held like the one before it, but this method can't show by how much. (−1/−2) isn't settled: at a charge of −1, not every starting structure settled in the search for a distortion that traps its hole. It isn't known whether the defect can turn positive.", "Counting from the valence-band top, the study from r²SCAN's energies, in the same gap, has (0/−1) not settled; (−1/−2) not settled. Not all of that study's levels are settled.", "At a charge of −2, it has 4 S at 2.23 to 2.26 Å, where As had 4 S at 2.25 Å.", "Another form of this crystal is 2 meV per atom lower, so this one may be unstable to a distortion that this supercell can't hold."]}, "run_times": {"this_property": ["Our DFT code, r²SCAN single point (16 atoms, 36 k-points): 14 s on 4 vCPUs (AMD EPYC).", "Our DFT code, HSE06 single point with band energies, 2 runs (16 atoms, 54 k-points): 2.5 min (bands at 2 k-points) and 2.8 min (bands at 4 k-points) on 16 vCPUs (AMD EPYC).", "Our DFT code, HSE06 single point (16 atoms, 54 k-points): 87 s on 16 vCPUs (AMD EPYC).", "Our DFT code, r²SCAN single point with band energies (16 atoms, 64 k-points, bands at 4 k-points): 14 s on 4 vCPUs (AMD EPYC).", "Our DFT code, r²SCAN DFPT permittivity and Born charges with their ground state (16 atoms, 36 k-points): 4.2 min on 16 vCPUs (AMD EPYC).", "Our DFT code, r²SCAN DFPT Γ-point phonons with their ground state (16 atoms, 36 k-points): 45 min on 16 vCPUs (AMD EPYC).", "pydefect, finite-size charge corrections, 8 runs: 2 to 3 s each on 4 vCPUs, summing to 20 s.", "Its runs, timed or not, include those on the perfect crystal, and the semilocal search for the defect's structures."]}}